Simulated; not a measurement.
{"formula": "As2O5", "space_group": "P2_12_12_1", "property": "relaxed structure and ground state", "method": {"name": "rev-vdW-DF2", "program": "VASP 6.6.1", "in_general": "The crystal is relaxed with density functional theory in VASP, a plane-wave PAW code, using rev-vdW-DF2, a nonlocal van der Waals functional, with spin. DFT starts from a learned potential's guess (PET-MAD or PET-OMat) where that lies near the starting structure, and from the starting structure too where the guess goes far. A few collinear magnetic orders are tried wherever a moment survives, and the relaxation keeps the starting symmetry unless such an order lowers it. All this is at 0 K, for perfectly ordered crystals, without zero-point energy, spin–orbit coupling or a Hubbard U. VASP gives the energies, forces and stresses, and our own optimiser moves the atoms and the cell, with the stress corrected for the finite cutoff."}, "values": {"volume_Å3_per_atom": 12.46, "density_g_per_cm3": 4.38, "formation_energy_eV_per_atom": -1.155, "band_gap_eV": 1.76, "least_direct_gap_eV": 1.76, "magnetic_order": "none"}, "structure": {"cell": {"a": 4.683, "b": 8.502, "c": 8.761}, "sites": [["As", "4a", 0.1131, 0.0313, 0.2838], ["As", "4a", 0.1211, 0.6532, 0.9019], ["O", "4a", 0.0515, 0.0028, 0.4757], ["O", "4a", 0.0872, 0.3208, 0.5371], ["O", "4a", 0.1488, 0.1152, 0.7531], ["O", "4a", 0.1855, 0.5235, 0.327], ["O", "4a", 0.2128, 0.2229, 0.2496]], "relaxed_in": "rev-vdW-DF2", "starting_structure": "a measured one from the Crystallography Open Database", "before_relaxation": {"space_group": "P2_12_12_1", "cell": {"a": 4.626, "b": 8.45, "c": 8.646}, "sites": [["As", "4a", 0.116, 0.0326, 0.2836], ["As", "4a", 0.1216, 0.6525, 0.9015], ["O", "4a", 0.05, 0.0061, 0.4743], ["O", "4a", 0.0951, 0.3166, 0.5403], ["O", "4a", 0.1329, 0.1061, 0.7547], ["O", "4a", 0.1683, 0.5155, 0.3324], ["O", "4a", 0.2112, 0.2257, 0.251]]}}, "measured": ["Measured at an unlisted temperature: a = 4.626 Å, b = 8.450 Å and c = 8.646 Å (Jansen, Angewandte Chemie, 1977; COD 9012846). The relaxed volume is 3.2% larger. In the measured cell, the relaxed fractional coordinates put every atom within 0.12 Å of its measured place."], "notes_on_the_results": {"notes": ["Relaxed As₂O₅: space group P2_12_12_1, 28 atoms in the primitive cell, 12.46 Å³ per atom, 4.38 g/cm³", "Neighbours: As1 has 4 O (1 at 1.69, 1 at 1.70 and 2 at 1.72 Å) [AsO₄ tetrahedron, angles 99 to 119°]. As2 has 6 O at 1.81 to 1.88 Å [AsO₆ octahedron, angles 82 to 98°]. O1, O2, O3, O4 and O5 have 2 As at 1.69 to 1.88 Å (121 to 134° apart).", "Formation energy: −1.155 eV per atom, from grey As (space group R-3m) and O₂ molecules.", "Magnetism: no moments survive from a start with parallel spins.", "Band gap (rev-vdW-DF2): 1.76 eV, direct, at Γ. The valence bands are as high at a point near k = (0, 0.25, 0), to within 0.01 eV. Here k is in the reciprocal axes of the conventional cell."]}, "run_times": {"this_calculation": ["VASP, rev-vdW-DF2 single point, 2 runs (28 atoms): 1.8 min (16 k-points, spin-polarised, light settings) and 2.1 min (60 k-points) on 32 vCPUs (AMD EPYC).", "The learned potential PET-OMat, finite-difference Hessian to precondition DFT's relaxation (28 atoms): 12 s on 4 vCPUs (AMD EPYC).", "VASP, rev-vdW-DF2 relaxation (28 atoms, 16 k-points, 4 steps): 3.4 min on 32 vCPUs (AMD EPYC).", "VASP, rev-vdW-DF2 single point with band energies (28 atoms, 24 k-points, bands at 65 k-points): 5.1 min on 32 vCPUs (AMD EPYC).", "Together these used 6.7 vCPU-hours."]}}